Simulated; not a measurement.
{"formula": "W2RhPt", "space_group": "P4/mmm", "property": "orbital make-up of the electronic states", "method": {"name": "r²SCAN, with Löwdin's projections of the states", "program": "our DFT code", "known_error": "In our tests on 61 crystals, our DFT code and VASP agreed within 0.05 eV on a centre and 1 point on a share nine times in ten, but another choice of orbitals often changes a share by 10 to 60% of itself, and typically moves a centre by 0.1 eV, or by 0.3 for an early metal's d and 0.7 for a metal's p."}, "notes": ["Our DFT code projects the states on free atoms' orbitals, made orthogonal by Löwdin's method, and our own script averages over energy, so counts and shares are approximate.", "A shell's centre is the mean energy of the middle 80% of its filled states, over all its element's atoms, and its marks are the means around their 10% and 90% points. Its count includes its share of the bonds, so a formally empty shell has one too.", "Energies are from the Fermi level, and states are counted down to −12 eV, or −17 for W 5d. A shell may have gaps between its marks, so its centre is a mean and needn't be a level. Weight in a distant band can pull a mark far out, and the centre too.", "Densities of states are of both spins, and are converged to about 5%, except beside narrow peaks and in dips. Those at the Fermi level are averaged over about 0.1 eV, so beside a steep edge they take in its tail.", "The rest of the states lies in shells that aren't named, such as most elements' outer s, or in no orbital, as between the atoms. Most metals' empty p shells aren't projected on, so their neighbours' counts and shares take in part of that weight.", "These states are calculated without spin–orbit coupling, which would split Pt 5d and W 5d."], "structure": {"cell": {"a": 3.845, "c": 4.04}, "sites": [["W", "2e", 0, 0.5, 0.5], ["Rh", "1a", 0, 0, 0], ["Pt", "1c", 0.5, 0.5, 0]], "relaxed_in": "r²SCAN", "starting_structure": "a calculated one from the Alexandria database"}, "values": {"filled_shells": {"W 5d": {"electrons_per_atom": 4.9, "centre_eV": -3.28, "lower_mark_eV": -6.3, "upper_mark_eV": -0.8}, "Rh 4d": {"electrons_per_atom": 8.2, "centre_eV": -3.53, "lower_mark_eV": -6.2, "upper_mark_eV": -1.5}, "Pt 5d": {"electrons_per_atom": 8.7, "centre_eV": -4.75, "lower_mark_eV": -6.5, "upper_mark_eV": -2.1}}, "states_at_the_fermi_level_per_eV_per_atom": 0.6, "mean_states_per_eV_per_atom_in_ranges_from_the_fermi_level": {"−1.5 to 0 eV": 0.61, "−0.3 to 0 eV": 0.48, "0 to 0.3 eV": 0.66, "0 to 1.5 eV": 0.82}, "shares_at_the_fermi_level_percent": {"W 5d": 63, "Rh 4d": 18, "Pt 5d": 11, "the rest": 8}, "states_at_the_fermi_level_per_eV_per_atom_of_its_element": {"W 5d": 0.75, "Rh 4d": 0.43, "Pt 5d": 0.26}}, "ground_state": {"method": "r²SCAN", "program": "our DFT code", "energy_above_hull_meV_per_atom": 34, "magnetic_order": "none"}, "notes_on_the_results": {"notes": ["Within 1.5 eV of the Fermi level the density of states, per eV and atom and averaged over about 0.1 eV, is highest (1.00) at +1.05 eV. Within 1.5 eV of the Fermi level it is lowest (0.39) at −0.35 eV.", "The remaining notes are on the crystal's structure and ground state.", "Another structure of this formula, one from Alexandria in space group Pmm2, lies 20 meV per atom below the crystal."]}, "run_times": {"this_property": ["Our DFT code, r²SCAN single point with density of states (4 atoms, 9×9×9 k-mesh, 4,624-point k-mesh for the density of states): 32 s on 4 vCPUs (Intel Xeon)."]}}